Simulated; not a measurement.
{"formula": "LaCuNb2O7Br", "space_group": "P4/mmm", "property": "magnetic ordering temperature, exchange couplings and magnons", "method": {"name": "r²SCAN linear response, with a classical Monte Carlo", "program": "The DFT code and UppASD 6.0.2", "known_error": "On insulators it came within a fifth of the measured ordering temperature for 10 of 16 in our first test, but within a quarter for only 3 of 11 in a second, where it gave 0.5 to 5 times the measured one."}, "notes": ["The spins are turned slightly, with all the electrons free to relax, and the energy is mapped on E = −Σ J e·e over pairs of unit vectors, so a positive J favours parallel spins.", "The response is on a k-mesh of 72 points, with 252 empty bands and a smearing of 0.05 eV.", "The response leaves out the U with which the crystal was relaxed.", "The Curie–Weiss temperature is much rougher than an ordering temperature, and can have the wrong sign where couplings compete.", "A coupling's neighbours are the number of such pairs that an atom of its first site has, on average.", "With the same couplings, quantum spins S would have mean-field and Curie–Weiss temperatures (S + 1)/S times as large as these classical ones.", "On Cu, r²SCAN's magnons are probably too high, as Sr₂CuO₂Cl₂'s are by over half.", "The remaining notes are on the crystal's structure and ground state.", "A real form can lie above another if it is made at high pressure or temperature. DFT can also misrank two forms, as r²SCAN puts rutile above anatase, and hcp Co above bcc.", "In our tests on ten oxides and oxychlorides of divalent Cu, the gap in r²SCAN with a U missed measured ones by 0.4 eV on average, and was from 1.0 too narrow to 0.4 too wide.", "r²SCAN+U can choose the wrong magnetic order, or give one to a crystal that really has none."], "caution": "Some of these results are doubtful; see the notes after them.", "structure": {"cell": {"a": 3.893, "c": 11.735}, "sites": [["La", "1a", 0, 0, 0], ["Cu", "1d", 0.5, 0.5, 0.5], ["Nb", "2h", 0.5, 0.5, 0.1913], ["O", "1c", 0.5, 0.5, 0], ["O", "2h", 0.5, 0.5, 0.3427], ["O", "4i", 0, 0.5, 0.155], ["Br", "1b", 0, 0, 0.5]], "relaxed_in": "r²SCAN+U (U = 3 eV on Cu)", "starting_structure": "a calculated one from the Materials Project"}, "values": {"neel_temperature_K": 25, "mean_field_temperature_K": 62, "curie_weiss_temperature_K": -108, "model_keeps_the_order": true, "magnon_bandwidth_meV": 40, "fastest_magnon_speed_km_per_s": 22, "mean_spins_with_what_they_induce_μB": {"Cu": 0.85}, "chief_couplings": [{"pair": "Cu–Cu", "distance_Å": 3.89, "neighbours": 4, "spins": "half opposed", "J_meV": 0.43}, {"pair": "Cu–Cu", "distance_Å": 5.51, "neighbours": 4, "spins": "opposed", "J_meV": -5.48}, {"pair": "Cu–Cu", "distance_Å": 7.79, "neighbours": 2, "spins": "parallel", "J_meV": -1.7}, {"pair": "Cu–Cu", "distance_Å": 7.79, "neighbours": 2, "spins": "parallel", "J_meV": -1.23}, {"pair": "Cu–Cu", "distance_Å": 8.71, "neighbours": 8, "spins": "half opposed", "J_meV": -0.19}, {"pair": "Cu–Cu", "distance_Å": 11.01, "neighbours": 4, "spins": "parallel", "J_meV": -0.38}, {"pair": "Cu–Cu", "distance_Å": 11.73, "neighbours": 2, "spins": "opposed", "J_meV": -0.3}]}, "measured": ["Measured on CuBrLaNb2O7 (phase not stated): Curie-Weiss temperature -5.1 K (Curie-Weiss fit).", "Measured: Néel temperature 32 K."], "ground_state": {"method": "r²SCAN+U", "program": "dft", "energy_above_hull_meV_per_atom": 38, "magnetic_order": "antiferromagnetic"}, "notes_on_the_results": {"notes": ["In this calculation it is an insulator. That is judged on a k-mesh, between whose points so narrow a gap may close.", "All of one atom's couplings add up to: Cu +15.7 meV. In such a sum each counts as positive where it favours this order. The model fades them out between 7 and 14 Å, and each sum is of the faded ones, though the chief couplings are given whole. In the model, parallel spins lie 22 meV per spin above this order, with the structure held.", "This order isn't quite stable in the model, but cooling it in UppASD finds nothing that is lower by a thousandth of its energy.", "In one direction its order has next to no stiffness, since its layers or chains are hardly coupled or since couplings cancel, and a lone layer or chain of such spins never quite orders. So the Monte Carlo's figure is only an estimate: the temperature at which the order spreads across the finite sample that was simulated, or across one of its layers. Whether and where the real crystal orders would depend on its anisotropy and on quantum fluctuations, which are left out. Couplings that oppose this order cancel 33% of those that favour it. The Monte Carlo's figure is sensitive to errors in that share.", "The magnons are from linear spin-wave theory without anisotropy. The long waves' speed in the slowest direction couldn't be settled.", "In our tests this response put near neighbours' couplings up to about 4 meV too far in favour of the order that it started from. With couplings as weak as these, that can decide whether the order is stable, and raise its temperature and its magnons' energies and speeds.", "The remaining notes are on the crystal's structure and ground state.", "Another structure of this formula, one from the Materials Project in space group Pbam, lies 9 meV per atom below the crystal."]}, "run_times": {"this_property": ["r²SCAN single point (24 atoms, 48 k-points, spin-polarised, light settings): 44 s on 4 vCPUs (AMD EPYC).", "r²SCAN single point with exchange couplings (24 atoms, 72 k-points, spin-polarised): 4.2 min on 16 vCPUs (AMD EPYC).", "UppASD, classical Heisenberg Monte Carlo temperature scan with the model's ground state and spin waves (2 spins and 54 couplings per cell, supercells of some thousands of spins): 21 s on 16 vCPUs (Intel Xeon).", "Together these used 76 vCPU-minutes."]}}